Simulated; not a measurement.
{"formula": "Tl2TcBr2F4", "space_group": "C2/m", "property": "refractive index and optical absorption", "method": {"name": "r²SCAN+rVV10 by independent particles, moved to HSE06's gap, without excitons, local fields, phonons or spin–orbit coupling", "program": "dft", "known_error": "We have no test on magnets, and in our tests on 54 other crystals with direct gaps over 1.2 eV, it missed the refractive index measured below the gap by 3% on average."}, "notes": ["Spin–orbit coupling, which is left out, may change the gap and this spectrum.", "The onsets share the error of HSE06's gap. In our one test on a magnet of a 4d or 5d metal HSE06's gap was about 2 eV wider than the measured one, and in 44 magnetic insulators of 3d metals it missed by 0.7 eV on average.", "The remaining notes are on the crystal's structure and ground state.", "Without a U, the gap in r²SCAN+rVV10 of a compound with moments on an open d shell can be several times too narrow.", "r²SCAN+rVV10 can choose the wrong magnetic order, or give one to a crystal that really has none."], "structure": {"cell": {"a": 11.859, "b": 6.354, "c": 5.029, "beta": 92.55}, "sites": [["Tl", "4i", 0.373, 0, 0.3052], ["Tc", "2a", 0, 0, 0], ["Br", "4i", 0.1892, 0, 0.7882], ["F", "8j", 0.0551, 0.2252, 0.2326]], "relaxed_in": "r²SCAN+rVV10", "starting_structure": "a calculated one from the Alexandria database"}, "values": {"refractive_index_at_long_wavelengths": 2.06, "electronic_permittivity": 4.24, "refractive_index_at_589_nm": 2.14, "refractive_index_at_589_nm_by_polarisation": {"at 26° from c": 2.0, "along b": 2.08, "at 23° from a": 2.35}, "birefringence_at_long_wavelengths": 0.28, "birefringence_at_589_nm": 0.352, "abbe_number": 16, "onset_of_direct_absorption_at_1_per_μm_eV": 3.14, "onset_above_band_gap_eV": 0.29, "onset_of_direct_absorption_at_10_per_μm_eV": 3.94, "direct_absorption_at_589_nm_per_μm": 0, "efficiency_of_an_ideal_solar_cell_0.5_μm_thick_by_direct_absorption_percent": 2.7}, "ground_state": {"method": "r²SCAN+rVV10", "program": "dft", "energy_above_hull_meV_per_atom": 46, "magnetic_order": "antiferromagnetic"}, "notes_on_the_results": {"notes": ["Every transition is moved up by 0.97 eV, which makes the least direct gap 3.10 eV, as in HSE06. The band gap in HSE06 is 2.86 eV, and without phonons nothing is absorbed between the two.", "The transition across r²SCAN+rVV10's least direct gap is forbidden or nearly so: its Kane energy 2|p|²/m is under 0.01 eV. The first transition at that point whose mean Kane energy is 1 eV or more lies 1.55 eV higher.", "The polarisations' onsets lie close together: their spread, from where one reaches 1 per μm to where all do, is 0.06 eV.", "Up to 10 eV, the mean ε₂, smoothed by 0.1 eV, has peaks of 1.4 at 4.0 eV, 5.7 at 5.5 eV and 6.1 at 6.3 eV.", "The mean indices, the absorption, its onsets and the efficiency are from n and k averaged over the three principal polarisations, whose permittivities are the eigenvalues of the complex tensor. The electronic permittivity is the mean of those eigenvalues in the static limit, and so needn't be the mean index squared.", "Sunlight (AM1.5G) offers 2.7 mA/cm² above the band gap of 2.86 eV, of which a film 500 nm thick on a mirror, with no reflection at its front, absorbs 1.2 by direct transitions. With only the radiative loss of a perfect absorber with that gap, a film's efficiency would be 2.7%.", "In a magnet one shift for all transitions is crude, and those within an ion's own shell, which colour many such crystals, are missing. Local fields would lower the index and the absorption most for light polarised perpendicular to its layers. In our tests on four layered semiconductors, that index less the one within the layers was 0.2 to 0.6 too high, so a large birefringence may be half the real one, and a small one many times too small or of the wrong sign. With Tl, spin–orbit coupling could lower the edge by anything from almost nothing to about 1.2 eV, and no value from this spectrum is corrected for that. If p, d or f levels of Tl form a band edge, spin–orbit coupling mixes them, which can brighten a weak or forbidden transition, though not one that parity forbids."]}, "run_times": {"this_property": ["HSE06 single point with band energies (18 atoms, 24 k-points, bands at 5 k-points, spin-polarised): 45 s on 16 vCPUs (AMD EPYC).", "r²SCAN+rVV10 single point with independent-particle optics (18 atoms, 128 k-points, 64-point k-mesh for the optics, 165 bands, k·p interpolation between the k-points, spin-polarised): 1.8 min on 16 vCPUs (Intel Xeon).", "r²SCAN+rVV10 single point with independent-particle optics (18 atoms, 128 k-points, 1 k-point for the optics, 40 empty bands, spin-polarised): 46 s on 16 vCPUs (Intel Xeon).", "Together these used 53 vCPU-minutes."]}}